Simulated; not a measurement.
{"formula": "Sc2MgFeC", "space_group": "P4/mmm", "property": "electric field gradients and quadrupole couplings", "method": {"name": "r²SCAN", "program": "dft", "known_error": "In our tests on 74 crystals, none a known magnet or with a U, 83 quadrupole couplings lay typically 10% from the measured ones, but small ones can be far off, and in four salts with nearly degenerate d orbitals Fe's Mössbauer splittings were mostly 1.6 to 3 times too large."}, "notes": ["The gradients are for atoms at rest. Vzz is the tensor's principal value of largest size. A coupling is the size of eQVzz/h, for the isotope's tabulated quadrupole moment Q (Stone, IAEA, INDC(NDS)-0833, 2021).", "The gradients are those of the magnetic state, whose order, uneven filling of the orbitals or slight distortion can give a site a gradient or an asymmetry that the structure's symmetry forbids. Where it makes a site's atoms differ, the largest is given. An NQR line leaves out the hyperfine field of that order, which would split it.", "The remaining notes are on the crystal's structure and ground state.", "r²SCAN puts the magnetic metals Cr, Fe and Co too low in energy beside many of their compounds, so one that has been made can seem unstable, most of all where that element is among its competing phases.", "r²SCAN can give a metal moments that are too large, or that the real one lacks, and can choose the wrong order."], "caution": "Some of these results are doubtful; see the notes after them.", "structure": {"cell": {"a": 4.661, "c": 3.748}, "sites": [["Sc", "2e", 0, 0.5, 0.5], ["Mg", "1a", 0, 0, 0], ["Fe", "1c", 0.5, 0.5, 0], ["C", "1d", 0.5, 0.5, 0.5]], "relaxed_in": "r²SCAN", "starting_structure": "a calculated one from the Alexandria database"}, "values": {"sites": {"Sc": {"Vzz_1e21_V_per_m2": -7.26, "asymmetry": 0.39, "Vzz_axis": "at right angles to c (towards a neighbouring C)", "isotope": "45Sc", "quadrupole_coupling_size_MHz": 38.6, "highest_NQR_line_MHz": 8.15}, "Mg": {"Vzz_1e21_V_per_m2": -0.74, "asymmetry": 0.0, "isotope": "25Mg", "quadrupole_coupling_size_MHz": 3.58, "highest_NQR_line_MHz": 1.07}, "Fe": {"Vzz_1e21_V_per_m2": -8.41, "asymmetry": 0.0}, "C": {"Vzz_1e21_V_per_m2": -1.84, "asymmetry": 0.0}}}, "ground_state": {"method": "r²SCAN", "program": "dft", "energy_above_hull_meV_per_atom": 96, "magnetic_order": "antiferromagnetic"}, "notes_on_the_results": {"notes": ["At Mg, Fe and C, a coarser mesh of k-points may change the gradient by up to a quarter, or by 0.04 × 10²¹ V/m² where it is small."]}, "run_times": {"this_property": ["r²SCAN single point with electric field gradients, 2 runs (10 atoms, spin-polarised): 38 s (11×11×11 k-mesh) and 71 s (14×14×14 k-mesh) on 16 vCPUs (AMD EPYC)."]}}